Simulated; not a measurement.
{"formula": "Na2SrUF8", "space_group": "I-4m2", "property": "electric field gradients and quadrupole couplings", "method": {"name": "r²SCAN+U (U = 1 eV on uranium)", "program": "dft", "known_error": "In our tests on 74 crystals, none a known magnet or with a U, 83 quadrupole couplings lay typically 10% from the measured ones, but small ones can be far off, and in four salts with nearly degenerate d orbitals Fe's Mössbauer splittings were mostly 1.6 to 3 times too large."}, "notes": ["The gradients are for atoms at rest. Vzz is the tensor's principal value of largest size. A coupling is the size of eQVzz/h, for the isotope's tabulated quadrupole moment Q (Stone, IAEA, INDC(NDS)-0833, 2021). A site's number counts its element's sites in the structure's order.", "Spin–orbit coupling is left out, which can move the gradients at and beside U. In our tests it moved some heavy elements' by next to nothing, and Bi's in Bi₂Se₃ by over half.", "The remaining notes are on the crystal's structure and ground state.", "The ground state's moments on uranium are the spins alone, without the orbital moments that spin–orbit coupling brings. The real moments on uranium, and their order, may be quite different, or they may vanish.", "In our tests on UO₂, CeO₂ and CeF₃, the gap in r²SCAN+U was about 1 to 3 eV too narrow (against the measured gaps in Chen and Kaltsoyannis, J. Phys. Chem. C 126, 11426, 2022; Lukens et al., Chemical Science, 2023; and Itoh et al., Journal of Luminescence, 2009).", "With spin–orbit coupling a gap in r²SCAN+U is usually too narrow, so it needn't be nearer the real one than the gap without.", "r²SCAN+U can choose the wrong magnetic order, or give one to a crystal that really has none."], "caution": "The crystal's structure or ground state is in some doubt; see the notes after the results.", "structure": {"cell": {"a": 5.566, "c": 11.218}, "sites": [["Na", "2a", 0, 0, 0], ["Na", "2c", 0, 0.5, 0.25], ["Sr", "2b", 0, 0, 0.5], ["U", "2d", 0, 0.5, 0.75], ["F", "16j", 0.2367, 0.2609, 0.8685]], "relaxed_in": "r²SCAN+U (U = 1 eV on uranium)", "starting_structure": "a calculated one from the Alexandria database"}, "values": {"sites": {"Na1": {"Vzz_1e21_V_per_m2": -0.28, "asymmetry": 0.07, "Vzz_axis": "at 46° to its shortest bond (to F)", "isotope": "23Na", "quadrupole_coupling_size_MHz": 0.702, "highest_NQR_line_MHz": 0.351}, "Na2": {"Vzz_1e21_V_per_m2": 0.35, "asymmetry": 0.29, "Vzz_axis": "at 78° to its shortest bond (to F)", "isotope": "23Na", "quadrupole_coupling_size_MHz": 0.892, "highest_NQR_line_MHz": 0.452}, "Sr": {"Vzz_1e21_V_per_m2": -1.67, "asymmetry": 0.08, "isotope": "87Sr", "quadrupole_coupling_size_MHz": 12.3, "highest_NQR_line_MHz": 2.05}, "U": {"Vzz_1e21_V_per_m2": null}, "F": {"Vzz_1e21_V_per_m2": 3.31, "asymmetry": 0.3}}}, "ground_state": {"method": "r²SCAN+U", "program": "dft", "energy_above_hull_meV_per_atom": 14, "magnetic_order": "ferromagnetic", "kind_of_order_is_decided_in_this_method": false}, "notes_on_the_results": {"notes": ["In 10²¹ V/m², Vzz comes out as +1.87 (asymmetry 0.17) at U. That isn't given as a value, since the f shell may be partly filled, and this calculation can't be relied on for which of its orbitals are filled.", "The gradients are those of the magnetic state, whose order, uneven filling of the orbitals or slight distortion can give a site a gradient or an asymmetry that the structure's symmetry forbids. Where it makes a site's atoms differ, the largest is given. Vzz runs from +3.11 to +3.31 at F. An NQR line leaves out the hyperfine field of that order, which would split it.", "The remaining notes are on the crystal's structure and ground state.", "The magnetic order is undecided, since the lowest states are too close to rank with confidence.", "An order of the f orbitals strains the crystal by up to 1.2% and shifts atoms by up to 0.04 Å, which is averaged out in the structure that is given.", "The electrons with a U may settle in several states, and this is the lowest that a search found in this cell. An order of f orbitals can distort a crystal far more here than it really does."]}, "run_times": {"this_property": ["r²SCAN+U single point with electric field gradients (12 atoms, 256 k-points, spin-polarised): 50 s on 16 vCPUs (Intel Xeon)."]}}